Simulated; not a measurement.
{"formula": "SrCaF4", "space_group": "I4_1/amd", "property": "refractive index and optical absorption", "method": {"name": "r²SCAN by independent particles, moved to HSE06's gap, without excitons, local fields, phonons or spin–orbit coupling", "program": "dft", "known_error": "In our tests on 54 crystals with direct gaps over 1.2 eV, it missed the refractive index measured below the gap by 3% on average, while Abbe numbers were about a quarter too high, and absorption near the edge was often only half the measured."}, "notes": ["The onsets rest on HSE06's gap, which is too narrow in such halides, and leave out excitons, which lower a real edge and so take back part of that error. In our tests on five, that gap lay from 1.5 eV under the measured edge of absorption to 0.3 above it.", "The remaining notes are on the crystal's structure and ground state.", "The gap of a halide in r²SCAN is typically 25 to 35% too narrow, by our tests."], "structure": {"origin_choice": 2, "cell": {"a": 5.629, "c": 11.193}, "sites": [["Sr", "4a", 0, 0.75, 0.125], ["Ca", "4b", 0, 0.25, 0.375], ["F", "16f", 0.2638, 0, 0]], "relaxed_in": "r²SCAN", "starting_structure": "a calculated one from the Alexandria database"}, "values": {"refractive_index_at_long_wavelengths": 1.46, "electronic_permittivity": 2.14, "refractive_index_at_589_nm": 1.47, "birefringence_at_long_wavelengths": 0.001, "birefringence_at_589_nm": 0.001, "abbe_number": 110, "onset_of_direct_absorption_at_1_per_μm_eV": 9.36, "onset_above_band_gap_eV": 0.19, "onset_of_direct_absorption_at_10_per_μm_eV": 9.87, "direct_absorption_at_589_nm_per_μm": 0, "efficiency_of_an_ideal_solar_cell_0.5_μm_thick_by_direct_absorption_percent": 0.0}, "ground_state": {"method": "r²SCAN", "program": "dft", "energy_above_hull_meV_per_atom": 14, "magnetic_order": "none"}, "notes_on_the_results": {"notes": ["Every transition is moved up by 1.42 eV, which makes the least direct gap 9.17 eV, as in HSE06. That is also its band gap.", "The transition across r²SCAN's least direct gap, at Γ, is forbidden or nearly so: its Kane energy 2|p|²/m is under 0.01 eV. The first transition at that point whose mean Kane energy is 1 eV or more lies 0.19 eV higher.", "The polarisations' onsets lie close together: their spread, from where one reaches 1 per μm to where all do, is 0.01 eV.", "Up to 16 eV, the mean ε₂, smoothed by 0.1 eV, has peaks of 3.9 at 12.5 eV and 2.6 at 14.3 eV."]}, "run_times": {"this_property": ["HSE06 single point with band energies (12 atoms, 32 k-points, bands at 3 k-points): 9 s on 16 vCPUs (AMD EPYC).", "r²SCAN single point with independent-particle optics (12 atoms, 5×5×5 k-mesh, 114 bands, k·p interpolation between the k-points): 42 s on 4 vCPUs (AMD EPYC).", "r²SCAN single point with independent-particle optics (12 atoms, 5×5×5 k-mesh, 1 k-point for the optics, 51 empty bands): 12 s on 4 vCPUs (AMD EPYC).", "Together these used 6.0 vCPU-minutes."]}}